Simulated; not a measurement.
{"formula": "Sr3MoO6", "space_group": "P1", "property": "spin–orbit splittings at the band edges", "method": {"name": "r²SCAN with spin–orbit coupling", "program": "dft", "known_error": "In our tests on 11 semiconductors with no atom heavier than tellurium, r²SCAN's split-off energies were typically 5% under the measured ones (in Carrier and Wei, arXiv:cond-mat/0403409), while its gaps are usually too narrow, and its spin splittings have had only one test against measurement (Sakano et al., arXiv:1205.3005)."}, "notes": ["The bands, and so the gap, were made self-consistent with spin–orbit coupling, with no atom moved.", "Coordinates of k are in the reciprocal axes of the conventional cell.", "The remaining notes are on the crystal's structure and ground state.", "The gap in r²SCAN is typically 20 to 30% too narrow, by our tests."], "values": {"r²SCAN_gap_without_the_coupling_eV": 2.65, "r²SCAN_gap_with_the_coupling_eV": 2.64, "valence_top_at": "Γ", "conduction_bottom_at": "zone-boundary point k = (0, 0.5, 0)", "valence_spin_splitting_meV": 0, "valence_spin_splitting_coefficient_α_eV_Å": "under 0.05", "conduction_spin_splitting_meV": 0, "conduction_spin_splitting_coefficient_α_eV_Å": "under 0.05"}, "structure": {"cell": {"a": 10.092, "b": 10.104, "c": 10.14, "alpha": 80.57, "beta": 71.43, "gamma": 60.53}, "sites": [["Sr", "1a", 0, 0, 0], ["Sr", "1a", 0.0134, 0.078, 0.6509], ["Sr", "1a", 0.0452, 0.3883, 0.6895], ["Sr", "1a", 0.1023, 0.7273, 0.4807], ["Sr", "1a", 0.1827, 0.0418, 0.2581], ["Sr", "1a", 0.3065, 0.3403, 0.9826], ["Sr", "1a", 0.3205, 0.6699, 0.1056], ["Sr", "1a", 0.3454, 0.7412, 0.7225], ["Sr", "1a", 0.4223, 0.045, 0.4938], ["Sr", "1a", 0.437, 0.4018, 0.604], ["Sr", "1a", 0.5529, 0.3268, 0.2232], ["Sr", "1a", 0.5949, 0.9639, 0.1206], ["Sr", "1a", 0.6321, 0.7104, 0.9087], ["Sr", "1a", 0.7012, 0.0088, 0.7043], ["Sr", "1a", 0.7302, 0.6817, 0.5554], ["Sr", "1a", 0.8141, 0.3414, 0.4299], ["Sr", "1a", 0.8986, 0.3876, 0.0583], ["Sr", "1a", 0.9283, 0.688, 0.2121], ["Mo", "1a", 0.0023, 0.6915, 0.8527], ["Mo", "1a", 0.1774, 0.3593, 0.342], ["Mo", "1a", 0.3407, 0.041, 0.8456], ["Mo", "1a", 0.5012, 0.693, 0.3498], ["Mo", "1a", 0.6673, 0.3584, 0.856], ["Mo", "1a", 0.8419, 0.0249, 0.3414], ["O", "1a", 0.0121, 0.5463, 0.4327], ["O", "1a", 0.0485, 0.3806, 0.2269], ["O", "1a", 0.0594, 0.8607, 0.2405], ["O", "1a", 0.074, 0.4765, 0.8828], ["O", "1a", 0.08, 0.2455, 0.4724], ["O", "1a", 0.1064, 0.7032, 0.9746], ["O", "1a", 0.1827, 0.155, 0.9936], ["O", "1a", 0.1859, 0.6327, 0.693], ["O", "1a", 0.2191, 0.0685, 0.7256], ["O", "1a", 0.2706, 0.4579, 0.1992], ["O", "1a", 0.2891, 0.3403, 0.4696], ["O", "1a", 0.3103, 0.8547, 0.472], ["O", "1a", 0.3171, 0.8637, 0.9295], ["O", "1a", 0.3512, 0.1651, 0.2607], ["O", "1a", 0.3896, 0.195, 0.7428], ["O", "1a", 0.3872, 0.5871, 0.3521], ["O", "1a", 0.4465, 0.8023, 0.1862], ["O", "1a", 0.4565, 0.4838, 0.8423], ["O", "1a", 0.5087, 0.9925, 0.9217], ["O", "1a", 0.5223, 0.8833, 0.6982], ["O", "1a", 0.5544, 0.5842, 0.5242], ["O", "1a", 0.6065, 0.2251, 0.9815], ["O", "1a", 0.6175, 0.802, 0.347], ["O", "1a", 0.616, 0.4784, 0.0183], ["O", "1a", 0.6489, 0.1888, 0.434], ["O", "1a", 0.6898, 0.5295, 0.2605], ["O", "1a", 0.7192, 0.2532, 0.6901], ["O", "1a", 0.7415, 0.4992, 0.7439], ["O", "1a", 0.7758, -0.0024, 0.1997], ["O", "1a", 0.8043, 0.8816, 0.4608], ["O", "1a", 0.8222, 0.7178, 0.0103], ["O", "1a", 0.881, 0.7071, 0.73], ["O", "1a", 0.8867, 0.2436, 0.8678], ["O", "1a", 0.8933, 0.1761, 0.2202], ["O", "1a", 0.9396, 0.9054, 0.8135], ["O", "1a", 0.9563, 0.0318, 0.4573]], "relaxed_in": "r²SCAN", "starting_structure": "a guess, made by putting other elements into another crystal's structure, and relaxing or resizing it with learned potentials"}, "ground_state": {"method": "r²SCAN", "program": "dft", "energy_above_hull_meV_per_atom": 0, "magnetic_order": "none"}, "notes_on_the_results": {"notes": ["Without the coupling, neither edge is a threefold level that lies clear of the other bands, so no split-off energy is given.", "Spins at the valence edge: the band's two branches lie within 1 meV of each other. Near Γ they have no splitting that is linear in k, or one with a coefficient under 0.05 eV Å. The fit gives about 0.013, which is too small to be resolved here.", "Spins at the conduction edge: the band's two branches lie within 1 meV of each other. Near the zone-boundary point k = (0, 0.5, 0) they have no splitting that is linear in k, or one with a coefficient under 0.05 eV Å. The fit gives about 0.020, which is too small to be resolved here."]}, "run_times": {"this_property": ["r²SCAN+SOC single point with band energies (60 atoms, 18 k-points, with a search for the band edges over many further k-points): 12 min on 16 vCPUs (AMD EPYC)."]}}